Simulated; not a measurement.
{"formula": "BaSiO3", "space_group": "R-3m", "property": "point defect", "of": {"defect": "F on O's site", "site": ["O", "18h", 0.1413, 0.8587, 0.5583]}, "method": {"name": "r²SCAN supercell at one k-point, searched from several starting structures in PBEsol, corrected for its size, and set against HSE06's band edges", "program": "VASP 6.6.1, with our DFT code for the band edges and the permittivity, and pydefect 0.10.1 for the correction"}, "notes": ["Charges from +1 to −1 were calculated, in a supercell of 90 atoms whose images lie 10.8 Å apart. There, at one mean-value k-point, away from Γ, VASP relaxed twelve defect structures with PBEsol, and then, with r²SCAN, the best at each charge that the defect held. A relaxation stops, often at its first step in the second functional, once it is predicted to gain under 4 meV more in the first or 8 meV in the second, and that gain is counted. One that runs out of steps may have up to 50 meV left. The size correction (after Kumagai and Oba) uses a static permittivity of 17 to 27 by axis. Of two sites it is on the one that is lowest at a charge of +1, by 0.37 eV in PBEsol. Its other charges were started only there, and on another site its levels may differ.", "The remaining notes are on the crystal's structure and ground state.", "A real form can lie above another if it is made at high pressure or temperature. DFT can also misrank two forms, as r²SCAN puts rutile above anatase, and hcp Co above bcc.", "The gap in r²SCAN is typically 20 to 30% too narrow, by our tests."], "caution": "Some of these results are doubtful; see the notes after them.", "values": {"host_band_gap_eV": 5.31, "stable_charges": [1], "further_charges_may_be_stable": true, "transition_levels": [], "formation_energy_with_fermi_level_at_valence_band_top_eV": {"+1": -2.9}, "formation_energy_with_fermi_level_in_mid_gap_eV": -0.24, "growth_for_these_energies": {"favours_the_defect": "most", "chemical_potentials_from_elements_at_0_K_eV": {"F": -5.26, "O": -4.69}, "in_equilibrium_with": ["the phases into which the crystal would decompose, in its place", "elemental Si", "solid Ba₂SiO₄ from the Materials Project", "solid BaF₂ from the Materials Project"]}}, "structure": {"cell": {"a": 5.552, "c": 19.967}, "sites": [["Ba", "3a", 0, 0, 0], ["Ba", "6c", 0, 0, 0.2135], ["Si", "3b", 0, 0, 0.5], ["Si", "6c", 0, 0, 0.3806], ["O", "9e", 0.5, 0, 0], ["O", "18h", 0.1413, 0.8587, 0.5583]], "relaxed_in": "r²SCAN", "starting_structure": "a calculated one from the Materials Project"}, "ground_state": {"method": "r²SCAN", "program": "our DFT code", "energy_above_hull_meV_per_atom": 256, "magnetic_order": "none"}, "notes_on_the_results": {"notes": ["Aligned by the mean electrostatic potential, HSE06's valence-band top lies 0.88 eV below r²SCAN's, and its conduction-band bottom 0.17 eV above r²SCAN's, whose gap is 4.26 eV with the supercell's settings. Unless it is said below, a deep level stays put while those edges move, so its depth changes by that edge's shift.", "At a charge of +1, it has 2 Si at 2.04 to 2.26 Å, 2 O at 2.44 Å and 4 Ba at 2.62 to 2.80 Å, where O had 2 Si at 1.79 to 1.83 Å, 2 O at 2.35 Å and 4 Ba at 2.80 to 2.84 Å, and lies 0.3 Å off the site. At a charge of −1, it has 2 Si at 1.88 to 2.54 Å and 1 Ba at 2.58 Å, where O had 2 Si at 1.79 to 1.83 Å, and lies 0.3 Å off the site.", "These energies put the crystal 236 meV per atom above its competing phases of other formulas, so it is taken as level with them, which narrows the chemical potentials' range or fixes them.", "The following capture's numbers are only for information, and aren't settled, since the energy of one of its two charges isn't. At a charge of −1 the defect can capture a hole from the valence-band top, which frees 3.95 eV. The atoms then move, by 2.6 amu^½ Å in mass-weighted distance, and give 1.45 eV to phonons, so the emission peaks at 2.50 eV. Of that relaxation, 0.41 eV is the correction for the cell's size, mostly for the ions' polarisation beyond it. The motion and its forces are only those within the cell. By the forces that set off that motion, the phonons' mean energy is 75 meV, and so the Huang–Rhys factor is 19. That makes the band 0.78 eV wide at half its height in the cold, and 0.82 eV at 300 K. The two states' parabolas cross 1.1 eV up, which is the classical barrier to capture without light. Any error in HSE06's gap passes into these energies. This capture is at the level (0/−1), 3.95 eV above the valence-band top and 1.36 eV below the conduction-band bottom. That isn't among the levels above, since the state at a charge of 0 misses being stable by 0.28 eV where it comes nearest. In that state, with one unpaired electron and 48% of the atoms' spin on one Si, it has 2 Si at 1.90 to 2.42 Å and 3 Ba at 2.59 to 2.82 Å, where O had 2 Si at 1.79 to 1.83 Å and 2 Ba at 2.80 Å, and lies 0.3 Å off the site.", "At a charge of −1, but for the move of the conduction-band bottom to HSE06's, electrons are bound hardly more deeply than in the perfect crystal, if at all, and may lie on the host. So that charge isn't counted. Whether a charge more negative than +1 is stable isn't known, since that turns on an energy that this method can't give.", "These numbers aren't settled, and are only for information. With the Fermi level at the valence-band top, the formation energy came out at 1.61 eV at a charge of 0 and 5.55 eV at −1. Counted from the valence-band top, the runs put the level (+1/−1) at 4.23 eV.", "F₂ and O₂ are taken as no richer than at 1000 K and 1 bar, and all else is at 0 K. With the Fermi level less than 2.90 eV above the valence-band top its energy is below zero, so it would form until it had pushed the Fermi level back. No growth is in equilibrium with so unstable a crystal. Its own atoms' chemical potentials are on average 0.24 eV higher than those that are used, and one element's may be many times that, which would shift the formation energies, but not the levels.", "Only the nearest neighbours are listed, so longer bonds may be left out. HSE06 often makes so wide a gap too narrow, by a few tenths of an eV or, in the widest, by over 2 eV, so levels may lie further from one edge or both than is given, and one just inside the true gap may be missed. The edges' error also passes into the formation energies of charged states, and of those with a shallow or localised carrier.", "The remaining notes are on the crystal's structure and ground state.", "The crystal lies 256 meV per atom above another structure of this formula, one from the Materials Project in space group C2/c."], "on_the_method": {"known_error": "Twenty donors' levels were 0.15 eV from measured ones on average, but the seven deeper than 0.1 eV were 0.4 off and the worst 1.4; formation energies were 0.5 eV off for Schottky and Frenkel pairs, nearly all in halides, and a like calculation of neutral oxygen vacancies was 0.8 eV off."}}, "run_times": {"this_property": ["Our DFT code, r²SCAN single point (15 atoms, 4×4×4 k-mesh): 9 s on 4 vCPUs (AMD EPYC).", "Our DFT code, HSE06 single point with band energies (15 atoms, 36 k-points, bands at 1 k-point): 25 s on 16 vCPUs (AMD EPYC).", "Our DFT code, r²SCAN single point with band energies (15 atoms, 128 k-points, bands at 4 k-points): 8 s on 4 vCPUs (AMD EPYC).", "Our DFT code, r²SCAN DFPT Γ-point phonons, permittivity and Born charges with their ground state (15 atoms, 4×4×4 k-mesh, further k-points of its own for the field's response): 27 s on 16 vCPUs (AMD EPYC).", "pydefect, finite-size charge corrections, 12 runs: 2 to 3 s each on 4 vCPUs, summing to 31 s.", "Its runs, timed or not, include those on the perfect crystal, and any on an element, but not those behind its hull of competing phases."]}}